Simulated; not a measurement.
{"formula": "SrCrO4", "space_group": "P2_1/c", "property": "each d shell's own U and V, and the gap and moments with them", "method": {"name": "linear response for U and V in r²SCAN, starting from the crystal as relaxed in r²SCAN", "program": "dft", "settings": {"element": "Cr"}, "run_in": "r²SCAN+U+V", "as_run": ["The DFT code calculated U and V by linear response in r²SCAN, without spin and with no atom moved, and repeated that until they were self-consistent."], "by_quantity": ["band gap: r²SCAN with its own U and V"], "in_general": "U, the repulsion within a d shell, and V, that with the ligands' p shells, come from their occupations' response to shifted levels, self-consistently in r²SCAN, on the ground state's structure and magnetic order. A U belongs to its functional and orbitals, here the 2+ ions'. Gaps missed measured ones by 0.4 eV on average in chlorides, bromides and chalcogenides, and 1 in oxides. MnF₂'s is over 3 eV too narrow. The DFT code calculates the states, their responses and each U and V. Our own scripts take means, gaps and orbitals' shares from its outputs, and the middle of any V that it gives only as a range.", "caveats": ["U and V are calculated, but the orbitals on which they act were chosen here partly for giving gaps nearer to some measured ones, perhaps including this crystal's."]}, "notes": ["The DFT code calculated U and V by linear response in r²SCAN, without spin and with no atom moved, and repeated that until they were self-consistent."], "structure": {"cell": {"a": 6.734, "b": 7.392, "c": 8.595, "beta": 126.57}, "sites": [["Sr", "4e", 0.1709, 0.1578, 0.2731], ["Cr", "4e", 0.3119, 0.6652, 0.1971], ["O", "4e", 0.1199, 0.6618, 0.6197], ["O", "4e", 0.2003, 0.5046, 0.2568], ["O", "4e", 0.33, 0.6019, 0.0238], ["O", "4e", 0.4071, 0.2202, 0.1217]], "relaxed_in": "r²SCAN", "starting_structure": "a measured one from the Crystallography Open Database"}, "values": {"mean_U_by_linear_response_in_r²SCAN_in_eV": 6.21, "mean_V_to_the_ligands_by_linear_response_in_r²SCAN_in_eV": 1.71, "band_gap_by_r²SCAN+U+V_in_eV": 4.22, "band_gap_by_r²SCAN+U_with_its_own_U_and_no_V_in_eV": 3.34, "largest_moment_of_an_atom_by_r²SCAN+U+V_in_μB": 0}, "notes_on_the_results": {"notes": ["U: Cr 6.21 eV. V: Cr–O 1.66 eV at 1.63 Å and 1.78 eV at 1.65 Å, with 1.72 eV at lengths between.", "Raising the d levels of one Cr atom drives electrons out of its shell at 0.491 per eV with the potential held, and at 0.115 once the other electrons have responded. U is roughly the difference of those two rates' reciprocals.", "Occupations of the natural d orbitals, out of 1: Cr, 4.07 electrons, 0.43 × 3, 0.37 × 2 of each spin.", "Band gap: U and V give 4.22 eV, the same U alone gives 3.34 eV, and plain r²SCAN gives 3.12 eV.", "Within 0.3 eV of the k-mesh's band edges, the valence band is 99% O p, and the conduction band 62% Cr d and 33% O p. Here d is counted on the 2+ ions' orbitals."]}, "run_times": {"this_calculation": ["r²SCAN+U+V self-consistent Hubbard parameters by DFPT with ground states and bands (24 atoms, 4 k-points, 6-point q-mesh): 8.5 min on 16 vCPUs (AMD EPYC)."]}}